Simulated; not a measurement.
{"formula": "Ba4FeTaO8", "space_group": "Cmmm", "property": "dielectric response", "method": {"name": "r²SCAN+U (U = 2.5 eV on Fe) finite displacements for the vibrations and the Born charges, by forces and Berry phases, and HSE06 perturbation theory for the electronic permittivity, at 0 K, in its magnetic order and averaged over that order's domains", "program": "dft", "known_error": "In our tests of this method on magnetic insulators in which HSE06 gave a value, most of them with a U, the electronic permittivity was typically 5% from the measured one (12 crystals, whose mean errors reached 10%), and the static one typically 7% (15, many measured at room temperature, whose mean errors reached 21%)."}, "notes": ["Perturbation theory here doesn't take r²SCAN with spin, so the electronic permittivity is HSE06's, on the same structure.", "The indices and the reflectance, at normal incidence, hold well below the gap and above the vibrations, and the polarisability is by Clausius and Mossotti's relation. A single permittivity is a mean over directions, and the single index and the reflectance follow from the mean electronic permittivity. The principal indices are listed lowest first, and the birefringence is their spread.", "Tensors have x along a and y in the plane of a and b, and a Born tensor is that of the atom at its site's listed position, with a row for each direction of the field. An element's sites are numbered in the structure's order.", "The listed frequencies are harmonic, at Γ and transverse, with each degenerate set given once. Stability away from Γ wasn't calculated.", "The values leave out spin–orbit coupling.", "The remaining notes are on the crystal's structure and ground state.", "In our tests on oxides, the gap in r²SCAN with a U missed measured ones by 0.5 eV on average, and was about as often too wide as too narrow.", "r²SCAN+U can choose the wrong magnetic order, or give one to a crystal that really has none."], "values": {"static_permittivity": 27.3, "electronic_permittivity": 4.19, "ionic_permittivity": 23.1, "refractive_index": 2.05, "principal_refractive_indices": [2.042, 2.044, 2.058], "birefringence": 0.016, "reflectance_below_the_gap": 0.118, "electronic_polarisability_Å3_per_formula_unit": 27.3, "static_permittivity_tensor": [[32.3, 0, 0], [0, 17.5, 0], [0, 0, 32.2]], "electronic_permittivity_tensor": [[4.18, 0, 0], [0, 4.23, 0], [0, 0, 4.17]], "born_charges_e": [{"site": "Ba1", "mean": 2.72, "tensor": [[2.54, 0, 0], [0, 2.95, 0], [0, 0, 2.67]]}, {"site": "Ba2", "mean": 2.72, "tensor": [[2.73, 0, 0], [0, 2.84, 0], [0, 0, 2.59]]}, {"site": "Fe", "mean": 4.14, "tensor": [[4.28, 0, 0], [0, 3.81, 0], [0, 0, 4.35]]}, {"site": "Ta", "mean": 6.55, "tensor": [[7.05, 0, 0], [0, 5.7, 0], [0, 0, 6.91]]}, {"site": "O1", "mean": -2.65, "tensor": [[-2.29, 0, 0], [0, -3.38, 0], [0, 0, -2.29]]}, {"site": "O2", "mean": -2.63, "tensor": [[-2.05, 0, 0], [0, -3.8, 0], [0, 0, -2.06]]}, {"site": "O3", "mean": -2.75, "tensor": [[-3.3, 0, -1.24], [0, -1.68, 0], [-1.24, 0, -3.27]]}], "infrared_active_frequencies_cm-1": [86, 102, 105, 136, 139, 153, 190, 190, 194, 205, 215, 255, 257, 315, 317, 323, 398, 465, 527, 528], "permittivity_that_each_adds": [0.44, 1.05, 0.02, 2.12, 1.5, 1.42, 5.46, 5.27, 0.37, 0.22, 0.38, 0.84, 0.8, 0.07, 2.29, 0.06, 0.15, 0.17, 0.25, 0.25], "other_optical_frequencies_cm-1": [86, 91, 110, 115, 126, 145, 152, 173, 184, 248, 249, 302, 378, 390, 391, 445, 538, 553, 770], "highest_polar_longitudinal_frequency_cm-1": 637}, "structure": {"cell": {"a": 5.761, "b": 13.352, "c": 5.758}, "sites": [["Ba", "4i", 0, 0.3531, 0], ["Ba", "4j", 0, 0.1445, 0.5], ["Fe", "2a", 0, 0, 0], ["Ta", "2c", 0.5, 0, 0.5], ["O", "4i", 0, 0.1522, 0], ["O", "4j", 0, 0.3489, 0.5], ["O", "8o", 0.2556, 0, 0.2566]], "relaxed_in": "r²SCAN+U (U = 2.5 eV on Fe)", "starting_structure": "a calculated one, made by putting other elements into a structure from the Materials Project or the Crystallography Open Database and relaxing it with the learned potential PET-OMat"}, "ground_state": {"method": "r²SCAN+U", "program": "dft", "energy_above_hull_meV_per_atom": 0, "magnetic_order": "antiferromagnetic"}, "notes_on_the_results": {"notes": ["Of the 23.1 that the ions add to the mean permittivity, 5.46 comes from the vibration at 190 cm⁻¹ (kinetic energy 66% O, 19% Fe and 15% Ta), 5.27 from that at 190 cm⁻¹ (66% O, 17% Ta and 17% Fe) and 2.29 from that at 317 cm⁻¹ (61% O and 33% Fe). The lowest vibration that adds 0.1 or more is at 86 cm⁻¹ (86% Ba and 11% Ta), and adds 0.44. The polar vibrations' mean frequency, weighted by what each adds and taken over inverse squares, is 171 cm⁻¹.", "The lowest optical vibration's kinetic energy is 86% Ba and 11% Ta, and the highest one's 100% O.", "The structure's symmetry forbids piezoelectricity.", "For comparison, the crystal was relaxed again and calculated wholly in PBEsol, with a U of 3.5 eV on Fe. Its volume there is 2.1% smaller. Its gap on the k-mesh is then 1.61 eV. That gives a mean electronic permittivity of 4.97 and a static one of 30.3, with the lowest vibration at 81 cm⁻¹. That relaxation, and any run in PBEsol with phonons or Berry phases, count in this record's times, but not in its values."]}, "run_times": {"this_property": ["r²SCAN+U finite-difference Γ-point phonons with their ground state (28 atoms, 36 k-points, spin-polarised): 10 min on 16 vCPUs (AMD EPYC).", "r²SCAN+U single point with Berry-phase polarisation, 27 runs (28 atoms, 60 k-points, spin-polarised): 15 to 51 s each on 16 vCPUs, summing to 16 min.", "HSE06 single point (28 atoms, 12 k-points, spin-polarised): 29 s on 16 vCPUs (AMD EPYC).", "HSE06 DFPT permittivity and Born charges with their ground state (28 atoms, 12 k-points, further k-points of its own for the field's response, spin-polarised): 9.0 min on 32 vCPUs (Intel Xeon).", "PBEsol+U single point (28 atoms, 24 k-points, spin-polarised): 25 s on 4 vCPUs (AMD EPYC 9R45).", "PBEsol+U single point (28 atoms, 96 k-points, spin-polarised): 15 s on 16 vCPUs (AMD EPYC).", "PBEsol+U relaxation (28 atoms, 24 k-points, spin-polarised, 5 steps): 42 s on 4 vCPUs (AMD EPYC 9R45).", "PBEsol+U single point with band energies, 2 runs (28 atoms, 96 k-points, spin-polarised): 77 s (bands at 63 k-points) and 86 s (bands at 57 k-points) on 4 vCPUs (AMD EPYC 9R45).", "PBEsol+U DFPT Γ-point phonons, permittivity and Born charges with their ground state (28 atoms, 36 k-points, further k-points of its own for the field's response, spin-polarised): 3.5 min on 16 vCPUs (AMD EPYC).", "Together these used 13 vCPU-hours."]}}